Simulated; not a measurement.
{"film": "amorphous InGaZnO₄ (cooled at 3 K/ps)", "defect": "an oxygen vacancy", "method": "Plane-wave PAW DFT in VASP 6.6.1, with the potentials In_d, Ga_d_GW, Zn, O and H, at 450 eV, in a periodic amorphous cell of about 72 metal atoms, made self-consistent at the one k-point (¼, ¼, ¼). Each run begins with a rough one in PBEsol, which in a charged cell gives a BRMIX warning, as it starts from neutral atoms. Every run is a single point at a structure that r²SCAN relaxed in our DFT code, in a cell that a learned potential had quenched. A defect's structure is a minimum from a search about one site. It needn't be the lowest there, nor its charge the stable one. The cell has one defect for about 100 O, and a uniform background cancels any charge. Its O are matched to the perfect film's by the least movement, which also names any vacant site, and a distance from the defect is from the nearest of that site and its H. r²SCAN and LAK are meta-GGAs, and HSE06 is a screened hybrid. A hyperfine coupling, as ESR or ENDOR sees it, is between the cell's one unpaired electron and a nucleus, with the atoms at rest, scalar relativity and no spin–orbit coupling. It has an isotropic (Fermi contact) part and a dipolar one, and its principal values include both. The core's polarisation is included for O, and left out for the metals. The nuclear g-factors are 5.586 for ¹H, −0.758 for ¹⁷O, 1.231 for ¹¹⁵In, 1.344 for ⁶⁹Ga and 0.350 for ⁶⁷Zn, from PySCF's table. An atom's spin is that within its own sphere, so the atoms' spins add up to less than one, and H's small sphere holds only about 37% of a neutral H atom's. The spread is the share of the atoms over which the spin lies, by the participation ratio of their spins' sizes. The pattern's standard deviation is that in field of all the ESR lines together, resolved splittings included, from the couplings of all the cell's In, Ga and H, taken as those isotopes, over all directions, at a g of 2 and in a much greater field. It isn't one line's width, and where one nucleus gives most of it, ESR may see separate lines. In, Ga and Zn count as bonded to O within 2.65, 2.35 and 2.5 Å, and to H within 2.45, 2.2 and 2.25, and H to O within 1.3.", "film's_making": "The film is modelled by 8 cubic, periodic and stoichiometric cells of 168 atoms, with no surface and no hydrogen of their own. A learned potential cooled each from a melt, at 3 K/ps from 1,900 to 700 K, at no pressure. r²SCAN relaxed the cells to zero pressure, though a cube keeps a shear stress of about 1 GPa, and aged them: it put a vacancy (neutral, and +2) or a proton at each O, or a hydride beside each metal atom, relaxed, undid that and relaxed again, and kept any form that was over 0.04 eV lower with no O–O or metal–metal bond. A wider search can still find lower ones. A sputtered or ALD film isn't made so, and its structure may differ.", "known_errors": "Such a form is almost never the stable one, and many sites have none. Of about 2,100, 99% lay over the mean of the two neighbouring charges in HSE06, and a neutral H atom by 1.7 to 3.2 eV. In eight small radicals in r²SCAN, each element's largest principal values were on average within 3% of those of PySCF with all electrons. In another, whose spin lies in a p orbital of O, r²SCAN's isotropic part there was 50% too large, and HSE06's 4%. At a Zn with spin in its d shell, the core's term that is left out can exceed the isotropic coupling. In six defects' cells in r²SCAN, four k-points moved the largest isotropic coupling by at most 3%, though in three the gap closed, so a larger cell, which wasn't tried, might not hold the electron so. LAK's and HSE06's values are at r²SCAN's structure, and would differ at their own. No second code has repeated a film.", "lab_check": "Against the largest principal values at ten nuclei, of interstitial Zn in ZnSe, H in CaF₂, muonium in MgO and the radicals ZnH, GaO and InO, HSE06's median miss was 5%, with eight within 30%, which passes our bars of 15% and three quarters. r²SCAN's was 5%, and LAK's 6%. But the only Ga and In among them, in GaO and InO, were 46 and 68% too small in HSE06, 30 and 44% in r²SCAN, and 10 and 12% in LAK. We found no measured coupling of a vacancy, or in a film.", "series": "Hyperfine couplings: oxygen vacancies in amorphous InGaZnO₄ (cooled at 3 K/ps)", "cell": {"name": "cell 5, site 112", "atoms_with_no_defect": "In24 Ga24 Zn24 O96", "side_Å": 12.88, "film's_density_g/cm³": 5.88}, "charge": "+1", "metals_about_the_vacant_site_in_the_perfect_film": "In2GaZn", "atoms_within_4_Å_of_the_defect_or_described_below,_by_their_numbers_in_this_cell,_xyz_in_Å": "the vacant site: 0.00 0.00 0.00; Zn 62: 0.91 -1.45 0.38; In 2: -1.71 0.05 1.09; O 104: 1.87 -0.38 -0.86; Ga 41: 0.64 0.66 -1.89; O 80: -1.03 2.06 1.16; O 117: -1.05 1.68 -2.06; O 112: 1.31 2.32 -1.06; O 165: -0.30 -1.06 -2.81; In 1: 0.92 2.75 1.00; O 85: -0.56 0.15 3.08; O 97: 0.58 -3.05 -0.82; O 130: 1.99 1.45 2.10; O 95: -3.23 0.10 -0.42; O 94: 0.72 -2.56 1.91; Ga 34: -2.86 1.33 -1.69; Ga 31: 1.21 0.56 3.49; O 143: -2.68 -1.57 2.25; Ga 38: 0.29 -2.80 -2.67; O 121: 1.21 0.91 -3.65; Zn 68: 3.84 -0.22 -1.00; In 10: 0.56 -4.76 2.39", "about_this_form": ["In r²SCAN this form's highest filled level lies over the conduction edge or within 0.6 eV of it, so in a larger cell the band may take its electrons."], "electrons": "one more than O²⁻, OH⁻, H⁻ and H₂ need", "spin's_spread": {"r²SCAN": 0.06, "LAK": 0.055, "HSE06": 0.047}, "atom_with_the_most_spin_in_its_sphere": {"r²SCAN": "In 2", "LAK": "In 2", "HSE06": "In 2"}, "nuclei,_which_are_any_H_and_the_atoms_with_the_most_spin_or_contact_density": [{"nucleus": "¹¹⁵In of atom 2", "neighbours": "O at 2.13, 2.14, 2.21, 2.23 and 2.30 Å; nearest metal Zn at 2.90 Å", "from_the_defect_Å": 2.03, "in_the_perfect_film": "O at 2.09, 2.14, 2.19, 2.19, 2.29 and 2.32 Å; nearest metal Zn at 2.93 Å", "moved_from_there_Å": 0.23, "spin_in_s,_p_and_d": {"r²SCAN": "0.079 0.064 0.009", "LAK": "0.086 0.072 0.007", "HSE06": "0.097 0.068 0.011"}, "isotropic_coupling_MHz": {"r²SCAN": 2408, "LAK": 2452, "HSE06": 2690}, "principal_values_MHz": {"r²SCAN": [2335, 2338, 2551], "LAK": [2371, 2375, 2611], "HSE06": [2608, 2612, 2851]}}, {"nucleus": "⁶⁷Zn of atom 62", "neighbours": "O at 1.90, 1.90 and 2.02 Å; nearest metal Zn at 3.00 Å", "from_the_defect_Å": 1.75, "in_the_perfect_film": "O at 1.96, 2.02, 2.03, 2.10 and 2.30 Å; nearest metal Zn at 2.76 Å", "moved_from_there_Å": 0.32, "spin_in_s,_p_and_d": {"r²SCAN": "0.019 0.029 0.022", "LAK": "0.018 0.030 0.023", "HSE06": "0.021 0.031 0.020"}, "isotropic_coupling_MHz": {"r²SCAN": 85, "LAK": 77, "HSE06": 89}, "principal_values_MHz": {"r²SCAN": [74, 82, 97], "LAK": [66, 73, 91], "HSE06": [79, 86, 102]}}, {"nucleus": "¹⁷O of atom 80", "neighbours_(and_how_many_O_each_metal_has)": "In at 2.08 Å (5 O), Zn at 2.10 Å (5 O), In at 2.13 Å (5 O)", "from_the_defect_Å": 2.58, "in_the_perfect_film": "Zn at 2.04 Å (5 O), In at 2.04 Å (5 O), Ga at 2.18 Å (5 O), In at 2.19 Å (6 O)", "moved_from_there_Å": 0.47, "spin_in_s,_p_and_d": {"r²SCAN": "0.004 0.056 0.000", "LAK": "0.004 0.058 0.000", "HSE06": "0.004 0.055 0.000"}, "isotropic_coupling_MHz": {"r²SCAN": -33.7, "LAK": -35.3, "HSE06": -35.0}, "principal_values_MHz": {"r²SCAN": [-22.8, -23.1, -55.1], "LAK": [-24.7, -25.1, -56.0], "HSE06": [-23.9, -24.2, -56.9]}}, {"nucleus": "¹⁷O of atom 94", "neighbours_(and_how_many_O_each_metal_has)": "Zn at 1.90 Å (3 O), In at 2.19 Å (5 O), Zn at 2.22 Å (5 O), In at 2.25 Å (6 O)", "from_the_defect_Å": 3.28, "in_the_perfect_film": "Zn at 2.03 Å (5 O), In at 2.11 Å (5 O), In at 2.19 Å (6 O), Zn at 2.21 Å (5 O)", "moved_from_there_Å": 0.19, "spin_in_s,_p_and_d": {"r²SCAN": "0.004 0.037 0.000", "LAK": "0.004 0.041 0.000", "HSE06": "0.004 0.035 0.000"}, "isotropic_coupling_MHz": {"r²SCAN": -37.5, "LAK": -39.0, "HSE06": -37.9}, "principal_values_MHz": {"r²SCAN": [-30.1, -30.3, -52.0], "LAK": [-31.5, -31.6, -53.8], "HSE06": [-30.5, -31.0, -52.2]}}, {"nucleus": "⁶⁷Zn of atom 68", "neighbours": "O at 1.93, 1.98, 2.09 and 2.17 Å; nearest metal In at 3.07 Å", "from_the_defect_Å": 3.97, "in_the_perfect_film": "O at 1.90, 1.97, 1.97 and 2.17 Å; nearest metal Ga at 2.86 Å", "moved_from_there_Å": 0.99, "spin_in_s,_p_and_d": {"r²SCAN": "0.007 0.003 0.000", "LAK": "0.006 0.003 0.000", "HSE06": "0.006 0.003 0.000"}, "isotropic_coupling_MHz": {"r²SCAN": 30.0, "LAK": 26.9, "HSE06": 24.6}, "principal_values_MHz": {"r²SCAN": [29.4, 29.5, 31.1], "LAK": [26.2, 26.4, 28.1], "HSE06": [24.0, 24.1, 25.6]}}, {"nucleus": "¹¹⁵In of atom 10", "neighbours": "O at 2.08, 2.11, 2.21, 2.25, 2.42 and 2.46 Å; nearest metal Ga at 3.18 Å", "from_the_defect_Å": 5.35, "in_the_perfect_film": "O at 2.11, 2.14, 2.19, 2.28, 2.29 and 2.51 Å; nearest metal Ga at 3.21 Å", "moved_from_there_Å": 0.11, "spin_in_s,_p_and_d": {"r²SCAN": "0.004 0.001 0.000", "LAK": "0.003 0.001 0.000", "HSE06": "0.003 0.001 0.000"}, "isotropic_coupling_MHz": {"r²SCAN": 114, "LAK": 92, "HSE06": 94}, "principal_values_MHz": {"r²SCAN": [112, 113, 117], "LAK": [90, 90, 95], "HSE06": [92, 93, 98]}}], "ESR_pattern's_standard_deviation_mT": {"whole": {"r²SCAN": 248.0, "LAK": 252.3, "HSE06": 276.6}, "without_the_nucleus_that_adds_most": {"r²SCAN": 17.9, "LAK": 13.4, "HSE06": 13.2}}, "run_times": ["r²SCAN single point with spin, and hyperfine couplings, in VASP (167 atoms): 1,359 s on 16 vCPUs (Intel Xeon).", "LAK single point with spin, and hyperfine couplings, in VASP (167 atoms): 2,805 s on 16 vCPUs (Intel Xeon).", "HSE06 single point with spin, and hyperfine couplings, in VASP (167 atoms): 2,585 s on 32 vCPUs (Intel Xeon)."]}